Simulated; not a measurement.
{"formula": "CaV4O10", "space_group": "Pmm2", "property": "phonon spectrum", "method": {"name": "harmonic phonons by finite displacements in r²SCAN+U", "program": "The DFT code for the forces and phonopy 4.13 for the dynamical matrices, with our own scripts for the force constants, their interpolation and the sums", "known_error": "In our tests of r²SCAN on magnetic insulators, mostly with a U, the highest optical frequency at Γ, without any longitudinal shift, was typically 1% from the measured one and at worst 35% (17 crystals), and the entropy, which lacks the spins' part, up to 22% too low (4). Those tests had phonopy's usual interpolation, and not this one, which hasn't been tested against measurement. It's least sure for the softest sound waves, which it can make too stiff or too soft, and so for the displacements, above all in layers, chains or molecules."}, "notes": ["The force constants are from frozen waves at 8 distinct wavevectors, on a superlattice that is at least 7 Å across.", "Its magnetic state has less symmetry than its space group, as has any distortion that comes with it, which can split modes, and where it makes two kinds of one named point, the softer is listed.", "The LO–TO splitting is from Born charges and ε∞ found by perturbation theory with PBEsol+U, on the crystal as relaxed in PBEsol+U, with a U of 2.4 eV on V, so the longitudinal modes and the highest frequency are less sure than the rest.", "The optical frequencies at Γ are without the shift of the longitudinal modes.", "On a superlattice under 10 Å across the displacements may be off by 5% or more, since it has few of the long waves on which they rest.", "The sums over the modes are given whether or not the crystal survives to each temperature, and leave out anharmonicity, thermal expansion and the spins' part.", "An instability between the calculated wavevectors could be missed, as could a weak one to a uniform strain.", "The Debye temperature is that of a Debye spectrum with the same mean frequency, and can lie far from the usual one, which rests on the sound waves.", "Wavevectors q are in the reciprocal axes of the conventional cell.", "The remaining notes are on the crystal's structure and ground state.", "r²SCAN+U can choose the wrong magnetic order, or give one to a crystal that really has none.", "A U can give moments to a compound with one d electron that really has none, as it does the metal SrVO₃, and VO₂, whose ions really pair.", "With a U, an order of the d orbitals can distort a crystal far more than it really does."], "caution": "Some of these results are doubtful; see the notes after them.", "structure": {"cell": {"a": 3.578, "b": 11.288, "c": 4.811}, "sites": [["Ca", "1a", 0, 0, 0], ["V", "2g", 0, 0.3491, 0.2209], ["V", "2h", 0.5, 0.1553, 0.4619], ["O", "1b", 0, 0.5, 0.3258], ["O", "1c", 0.5, 0, 0.31], ["O", "2g", 0, 0.1768, 0.3202], ["O", "2g", 0, 0.35, 0.8939], ["O", "2h", 0.5, 0.1276, 0.798], ["O", "2h", 0.5, 0.3217, 0.3333]], "relaxed_in": "r²SCAN+U (U = 1 eV on V)", "starting_structure": "a calculated one from the Alexandria database"}, "values": {"has_imaginary_modes": false, "highest_frequency_cm-1": 1099, "optical_frequencies_at_gamma_cm-1": [81, 83, 88, 135, 147, 153, 174, 193, 209, 225, 232, 237, 254, 259, 260, 272, 277, 285, 301, 321, 322, 370, 370, 374, 412, 418, 484, 486, 509, 523, 532, 535, 537, 644, 678, 679, 703, 872, 924, 935, 1055, 1061], "highest_longitudinal_frequency_at_gamma_cm-1": 1088, "frequencies_at_zone_boundary_cm-1": {"q = (0, 1/2, 0)": [29, 46, 52, 73, 94, 102, 129, 135, 138, 167, 207, 219, 222, 227, 239, 249, 258, 277, 277, 277, 279, 288, 324, 325, 373, 381, 395, 400, 406, 494, 501, 526, 533, 534, 537, 627, 632, 678, 679, 754, 918, 934, 952, 1055, 1061], "q = (0, 1/2, 1/2)": [44, 87, 88, 92, 93, 108, 126, 149, 155, 168, 169, 171, 222, 224, 230, 254, 262, 269, 272, 274, 279, 282, 315, 321, 371, 371, 392, 403, 404, 484, 499, 526, 528, 532, 537, 568, 586, 678, 678, 680, 807, 953, 999, 1082, 1096], "q = (0, 0, 1/2)": [50, 58, 74, 89, 98, 118, 123, 153, 155, 165, 170, 178, 214, 232, 239, 260, 266, 267, 272, 275, 283, 289, 302, 319, 360, 372, 395, 406, 428, 479, 491, 509, 518, 532, 536, 537, 619, 677, 679, 679, 803, 957, 997, 1080, 1099], "q = (1/2, 0, 1/2)": [72, 102, 108, 123, 126, 146, 159, 170, 179, 187, 193, 221, 226, 232, 257, 281, 282, 283, 290, 331, 349, 354, 367, 376, 379, 412, 415, 416, 423, 456, 463, 483, 486, 522, 529, 543, 601, 712, 731, 745, 831, 921, 937, 1060, 1068], "q = (1/2, 1/2, 1/2)": [73, 104, 108, 119, 131, 145, 161, 166, 168, 186, 200, 225, 228, 228, 257, 270, 279, 308, 310, 324, 334, 354, 364, 369, 374, 406, 417, 422, 435, 442, 460, 494, 502, 507, 520, 551, 604, 710, 732, 745, 831, 921, 937, 1060, 1068], "q = (1/2, 0, 0)": [94, 120, 121, 132, 146, 162, 164, 171, 178, 196, 196, 245, 253, 254, 261, 287, 288, 294, 296, 310, 324, 334, 336, 378, 385, 417, 418, 422, 423, 465, 465, 486, 494, 527, 540, 544, 603, 734, 755, 765, 845, 896, 909, 1044, 1048], "q = (1/2, 1/2, 0)": [96, 121, 123, 134, 142, 164, 165, 169, 172, 176, 219, 247, 250, 253, 258, 282, 288, 306, 310, 310, 329, 331, 338, 362, 369, 417, 417, 427, 436, 448, 462, 506, 506, 511, 524, 554, 606, 732, 756, 765, 845, 896, 909, 1044, 1048]}, "dispersion_cm-1": {"(ζ, 0, 0)": {"ζ = 0": [0, 0, 0, 81, 83, 88, 144, 147, 153, 174, 193, 224, 225, 233, 237, 254, 259, 260, 271, 285, 301, 301, 321, 322, 370, 371, 381, 412, 418, 484, 486, 509, 523, 532, 535, 644, 678, 678, 703, 770, 872, 924, 935, 1055, 1061], "ζ = 1/4*": [69, 98, 103, 106, 123, 143, 148, 182, 188, 196, 210, 224, 230, 235, 255, 264, 276, 291, 295, 310, 310, 338, 345, 346, 366, 383, 397, 408, 409, 451, 469, 478, 508, 526, 545, 576, 623, 740, 745, 766, 862, 908, 922, 1050, 1055], "ζ = 1/2": [94, 120, 121, 132, 146, 162, 164, 171, 178, 196, 196, 245, 253, 254, 261, 287, 288, 294, 296, 310, 324, 334, 336, 378, 385, 417, 418, 422, 423, 465, 465, 486, 494, 527, 540, 544, 603, 734, 755, 765, 845, 896, 909, 1044, 1048]}, "(0, ζ, 0)": {"ζ = 0": [0, 0, 0, 81, 83, 89, 135, 147, 153, 174, 203, 209, 232, 232, 237, 254, 260, 265, 271, 277, 285, 301, 321, 322, 371, 371, 374, 418, 418, 486, 509, 523, 532, 535, 537, 610, 644, 678, 679, 750, 917, 935, 948, 1055, 1061], "ζ = 1/4*": [18, 30, 49, 70, 78, 104, 135, 139, 147, 170, 205, 214, 224, 231, 239, 253, 256, 269, 275, 277, 286, 291, 321, 328, 370, 374, 385, 408, 416, 489, 506, 525, 532, 535, 537, 617, 640, 678, 679, 752, 917, 934, 950, 1055, 1061], "ζ = 1/2": [29, 46, 52, 73, 94, 102, 129, 135, 138, 167, 207, 219, 222, 227, 239, 249, 258, 277, 277, 277, 279, 288, 324, 325, 373, 381, 395, 400, 406, 494, 501, 526, 533, 534, 537, 627, 632, 678, 679, 754, 918, 934, 952, 1055, 1061]}, "(0, 0, ζ)": {"ζ = 0": [0, 0, 0, 81, 85, 88, 135, 147, 154, 174, 193, 209, 225, 232, 249, 259, 260, 267, 271, 277, 285, 301, 322, 323, 370, 371, 374, 412, 418, 484, 491, 523, 532, 533, 536, 537, 644, 678, 679, 703, 872, 924, 980, 1055, 1089], "ζ = 1/4*": [38, 49, 50, 87, 90, 93, 137, 140, 155, 176, 180, 191, 229, 234, 237, 259, 262, 268, 272, 279, 281, 295, 312, 320, 363, 373, 383, 410, 423, 484, 491, 521, 522, 532, 536, 537, 630, 677, 679, 693, 830, 945, 989, 1069, 1094], "ζ = 1/2": [50, 58, 74, 89, 98, 118, 123, 153, 155, 165, 170, 178, 214, 232, 239, 260, 266, 267, 272, 275, 283, 289, 302, 319, 360, 372, 395, 406, 428, 479, 491, 509, 518, 532, 536, 537, 619, 677, 679, 679, 803, 957, 997, 1080, 1099]}}, "density_of_states": {"bin_width_cm-1": 100, "percent_of_modes": [6, 18, 20, 16, 12, 9, 4, 5, 2, 4, 4]}, "mean_frequency_cm-1": 407, "mean_frequency_by_element_cm-1": {"Ca": 209, "V": 366, "O": 443}, "debye_temperature_of_the_mean_frequency_K": 781, "widest_gap_cm-1": 45, "branch_groups": [{"branches": 40, "range_cm-1": [0, 769], "kinetic_energy_percent": {"O": 65, "V": 27}}, {"branches": 3, "range_cm-1": [803, 999], "kinetic_energy_percent": {"O": 80, "V": 19}}, {"branches": 2, "range_cm-1": [1044, 1099], "kinetic_energy_percent": {"O": 75, "V": 25}}], "zero_point_energy_meV_per_atom": 75.7, "vibrational_free_energy_meV_per_atom": {"50 K": 76, "100 K": 74, "200 K": 66, "298 K": 51, "600 K": -30, "1000 K": -191}, "vibrational_entropy_J_per_K_mol_atoms": {"50 K": 1.1, "100 K": 4.3, "200 K": 11.6, "298 K": 18.0, "600 K": 32.4, "1000 K": 44.4}, "isochoric_heat_capacity_J_per_K_mol_atoms": {"50 K": 2.4, "100 K": 7.1, "200 K": 14.2, "298 K": 18.0, "600 K": 22.5, "1000 K": 24.0}, "isochoric_specific_heat_at_298_K_J_per_g_K": 0.67, "mean_on_site_force_constant_N_per_m": {"Ca": 118, "V": 595, "O": 253}, "rms_displacement_along_one_axis_at_298_K_Å": {"Ca": 0.088, "V": 0.081, "O": 0.107}, "rms_displacement_along_one_axis_at_0_K_Å": {"Ca": 0.049, "V": 0.04, "O": 0.061}, "rms_displacement_by_axis_at_298_K_Å": {"Ca": {"a": 0.074, "b": 0.096, "c": 0.093}, "V": {"a": 0.067, "b": 0.066, "c": 0.105}, "O": {"a": 0.099, "b": 0.097, "c": 0.123}}}, "ground_state": {"method": "r²SCAN+U", "program": "dft", "energy_above_hull_meV_per_atom": 39, "magnetic_order": "antiferromagnetic"}, "notes_on_the_results": {"notes": ["For the interpolation, each force constant, apart from the dipoles' part, which is summed by Ewald's method, is shared among its pair's periodic images, with weights that fall as the seventh power of their distance, and the shares are then adjusted to meet Born and Huang's conditions of rotational invariance and zero stress. That leaves the modes at the superlattice's own wavevectors as they were calculated.", "The zone's boundary is listed only where a wave doubles the cell. The softest mode there has 47% of its kinetic energy on V, 39% on O and 14% on Ca, and moves the atoms mostly along c.", "The forces are those of its calculated antiferromagnetic order at 0 K.", "Its d or f orbitals are ordered, and how its modes split depends on which of their states the search found.", "The dispersion's lines are in the reciprocal axes of the conventional cell, and run from Γ up to the wave that doubles the primitive cell. A point with * is interpolated, which is least sure for the lowest branches, and can make a real mode imaginary, or an imaginary one real. At ζ = 0 the longitudinal modes have their shift for that direction. On a superlattice under 10 Å across, a low mode with * can be off by half or more, as one was in our test of HfVGe. The moments make some equivalent directions unlike. Each line is only one of those, and its indices don't say which.", "The remaining notes are on the crystal's structure and ground state.", "The crystal's relaxation began in space group Amm2 with 15 atoms in the primitive cell, and didn't keep that symmetry.", "Learned potentials relaxed some other structures of this formula and put them higher, and DFT didn't calculate them, so one may still be lower."]}, "run_times": {"this_property": ["r²SCAN+U single point, 213 runs (spin-polarised): from 63 s (30 atoms, 144 k-points) to 7.6 min (60 atoms, 72 k-points) on 16 vCPUs, summing to 10 h.", "PBEsol+U single point, 2 runs (30 atoms, 24 k-points, spin-polarised): 28 to 41 s each on 4 vCPUs (AMD EPYC).", "PBEsol+U single point (30 atoms, 96 k-points, spin-polarised): 38 s on 16 vCPUs (AMD EPYC).", "PBEsol+U search for the lowest filling of the orbitals (30 atoms, 8 k-points, spin-polarised, light settings): 25 s on 4 vCPUs (AMD EPYC).", "PBEsol+U relaxation, 2 runs (30 atoms, spin-polarised): 42 s (108 k-points, 2 steps) and 47 s (48 k-points, 7 steps) on 16 vCPUs (AMD EPYC).", "PBEsol+U single point with band energies, 2 runs (30 atoms, 108 k-points, spin-polarised): 44 s (bands at 41 k-points) and 95 s (bands at 124 k-points) on 16 vCPUs (AMD EPYC).", "PBEsol+U DFPT permittivity and Born charges with their ground state (30 atoms, 108 k-points, 144-point k-mesh for the field's response in a reduced basis, spin-polarised): 11 min on 32 vCPUs (AMD EPYC).", "phonopy, phonon spectrum and thermal properties from given force constants (15 atoms): 5 s on 4 vCPUs (AMD EPYC).", "phonopy, phonon spectrum and thermal properties from given force constants (15 atoms): 37 s on 1 vCPU (Intel Xeon).", "phonopy, phonon density of states from given force constants (15 atoms): 12 s on 1 vCPU (Intel Xeon).", "phonopy, phonon dispersion from given force constants (15 atoms): 1 s on 1 vCPU (Intel Xeon).", "Together these used 169 vCPU-hours."]}}